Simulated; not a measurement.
{"formula": "Cs2HgZn2H6", "space_group": "P-1", "property": "refractive index and optical absorption", "method": {"name": "r²SCAN by independent particles, moved to HSE06's gap, without excitons, local fields, phonons or spin–orbit coupling", "program": "dft", "known_error": "In our tests on 54 crystals with direct gaps over 1.2 eV, it missed the refractive index measured below the gap by 3% on average, while Abbe numbers were about a quarter too high, and absorption near the edge was often only half the measured."}, "notes": ["If p, d or f levels of Hg form a band edge, spin–orbit coupling mixes them, which can brighten a weak or forbidden transition, though not one that parity forbids, and can shrink the spread between polarisations.", "The onsets share the error of HSE06's gap. In our tests on 150 semiconductors to which it gave 1 to 4 eV, HSE06 missed the measured gap by 0.3 eV on average, and was up to about 1 eV too narrow in ionic ones.", "Coordinates of k are in the reciprocal axes of the conventional cell.", "The remaining notes are on the crystal's structure and ground state.", "The gap in r²SCAN is typically 20 to 30% too narrow, by our tests."], "caution": "Some of these results are doubtful; see the notes after them.", "structure": {"cell": {"a": 6.227, "b": 6.371, "c": 7.369, "alpha": 96.81, "beta": 104.87, "gamma": 116.77}, "sites": [["Cs", "2i", 0.4628, 0.7241, 0.2527], ["Hg", "1a", 0, 0, 0], ["Zn", "2i", 0.1726, 0.5693, 0.6598], ["H", "2i", 0.041, 0.3369, 0.4398], ["H", "2i", 0.1162, 0.4452, 0.8301], ["H", "2i", 0.4621, 0.7578, 0.685]], "relaxed_in": "r²SCAN", "starting_structure": "a calculated one from the Alexandria database"}, "values": {"refractive_index_at_long_wavelengths": 1.83, "electronic_permittivity": 3.36, "refractive_index_at_589_nm": 1.9, "refractive_index_at_589_nm_by_polarisation": {"at 34° from a": 1.86, "at 42° from b": 1.91, "at 52° from c": 1.94}, "birefringence_at_long_wavelengths": 0.067, "birefringence_at_589_nm": 0.077, "abbe_number": 16, "onset_of_direct_absorption_at_1_per_μm_eV": 3.93, "onset_above_band_gap_eV": 0.52, "onset_of_direct_absorption_at_10_per_μm_eV": 4.2, "direct_absorption_at_589_nm_per_μm": 0, "efficiency_of_an_ideal_solar_cell_0.5_μm_thick_by_direct_absorption_percent": 0.0}, "ground_state": {"method": "r²SCAN", "program": "dft", "energy_above_hull_meV_per_atom": 38, "magnetic_order": "none"}, "notes_on_the_results": {"notes": ["Every transition is moved up by 0.51 eV, which makes the least direct gap 3.93 eV, as in HSE06. The band gap in HSE06 is 3.41 eV, and without phonons nothing is absorbed between the two.", "The transition across r²SCAN's least direct gap, at a point near k = (0.32, 0.19, 0.25), is weak: its Kane energy 2|p|²/m is 0.44 eV, as a mean over polarisations. The first transition at that point whose mean Kane energy is 1 eV or more lies 0.55 eV higher.", "Some polarisation reaches 1 per μm at 3.93 eV, and at 4.06 eV all of them do, a spread of 0.13 eV. The first polarisation lies at 38° from a and the last nearly perpendicular to the bc plane, 80° apart.", "Up to 11 eV, the mean ε₂, smoothed by 0.1 eV, has peaks of 5.4 at 4.9 eV and 4.1 at 6.8 eV.", "Spin–orbit coupling, which is left out, narrows the least direct gap by 0.12 eV, and may move the onsets by as much."]}, "run_times": {"this_property": ["HSE06 single point with band energies (11 atoms, 48 k-points, bands at 5 k-points): 8 s on 16 vCPUs (AMD EPYC).", "r²SCAN single point with independent-particle optics (11 atoms, 80 k-points, 80 bands, k·p interpolation between the k-points): 69 s on 4 vCPUs (Intel Xeon).", "r²SCAN single point with independent-particle optics (11 atoms, 80 k-points, 1 k-point for the optics, 22 empty bands): 31 s on 4 vCPUs (Intel Xeon).", "Together these used 8.8 vCPU-minutes."]}}